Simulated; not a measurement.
{"formula": "FeCrF5", "space_group": "P-1", "property": "band gap", "method": {"name": "HSE06, without phonons or spin–orbit coupling", "program": "dft", "known_error": "In our tests on 44 magnetic insulators of 3d metals, HSE06 missed the measured gap, mostly an edge of absorption, by 0.7 eV on average, and was usually too wide."}, "notes": ["The least direct gap is taken within one spin.", "HSE06's band edges were sought on its k-mesh, at points where the ground state's bands lie at or near their edges, and where its own levels pointed to a narrower gap. So a place that symmetry doesn't fix is usually taken from those bands, and is only rough.", "Excitations within a partly filled d shell can absorb light far below this gap.", "Coordinates of k are in the reciprocal axes of the conventional cell.", "The remaining notes are on the crystal's structure and ground state.", "r²SCAN+U can choose the wrong magnetic order, or give one to a crystal that really has none.", "With a U, an order of the d orbitals can distort a crystal far more than it really does."], "caution": "The crystal's structure or ground state is in some doubt; see the notes after the results.", "structure": {"cell": {"a": 5.189, "b": 5.349, "c": 7.392, "alpha": 98.69, "beta": 110.15, "gamma": 106.46}, "sites": [["Fe", "2i", 0.2485, 0.4995, 0.7466], ["Cr", "1a", 0, 0, 0], ["Cr", "1f", 0.5, 0, 0.5], ["F", "2i", 0.1392, 0.7861, 0.8544], ["F", "2i", 0.2178, 0.6739, 0.4923], ["F", "2i", 0.2569, 0.9603, 0.2343], ["F", "2i", 0.2987, 0.3234, 0.0164], ["F", "2i", 0.3128, 0.2063, 0.6038]], "relaxed_in": "r²SCAN+U (U = 2.5 eV on Fe and 1 eV on Cr)", "starting_structure": "a calculated one from the Alexandria database"}, "values": {"band_gap_eV": 3.35, "gap_type": "between opposite spins", "valence_top_at": "zone-boundary point k = (0.5, 0, −0.5)", "conduction_bottom_at": "Γ", "least_direct_gap_eV": 3.46, "least_direct_gap_at": "near k = (0.27, 0.25, −0.27)", "sizes_of_the_largest_moments_within_atomic_spheres_μB": {"Fe": 3.41, "Cr": 2.41}}, "ground_state": {"method": "r²SCAN+U", "program": "dft", "energy_above_hull_meV_per_atom": 33, "band_gap_eV": 2.47, "magnetic_order": "ferrimagnetic"}, "notes_on_the_results": {"notes": ["The valence top is in the minority spin, and the conduction bottom in the other.", "The remaining notes are on the crystal's structure and ground state.", "The crystal's relaxation moved far from the starting structure.", "The crystal's relaxation began in space group C2/c with 14 atoms in the primitive cell, and didn't keep that symmetry."]}, "run_times": {"this_property": ["HSE06 single point with band energies (14 atoms, 48 k-points, bands at 8 k-points, spin-polarised): 61 s on 16 vCPUs (AMD EPYC)."]}}